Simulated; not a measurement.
{"what": "Decomposition of AlH2(EtCp) in the gas", "formula": "AlC7H11", "abbreviations": {"EtCpH": "1-ethylcyclopentadiene, C7H10", "EtCp": "ethylcyclopentadienyl, C7H9"}, "about": "The first step by which one uncharged molecule falls into two, in the gas, which competes with atomic layer deposition. Routes of several steps, chains of radicals, reactions between molecules and those on surfaces weren't searched, and any of them can be far faster. The molecule is a precursor, a co-reactant or a possible by-product of a cycle that deposits a conductor, and may never have been made. Formulas show which atoms are joined, and no multiple bonds.", "method": {"program": "The DFT code, in Gaussian basis sets, with all electrons and scalar relativity (X2C), but for the values that are marked as in plane waves.", "search": "The learned potential OrbMol-v2 searched each species' shapes, conformers and spins. It also ranked the breaking of every bond outside a ring, and the usual eliminations, in which an atom or group moves through a ring of up to six to another that then leaves. It sought the saddles of up to six with low products. DFT followed the loss of each ligand from a metal, and what the potential found likeliest of the rest. Retro-ene steps, those that break two bonds of a ring, and most within one alkyl group weren't searched.", "structures": "The lowest few forms of each low spin, and the saddles, were relaxed in PBE0-D3(BJ), which also gave the harmonic vibrations. That used x2c-TZVPPall on C and H, and the energies' basis on other atoms.", "energies": "Single points on those structures, each with a search for lower electronic states, in x2c-TZVPPall (quadruple zeta from K on) with added diffuse functions, and with no counterpoise correction. Open shells are unrestricted, and so is a singlet where that lowers it. Each species has the spin that is lowest in ωB97M-V, which is the main method, and a saddle has the molecule's. ωB97M(2) is a double hybrid, which can fail badly for a partly filled d shell.", "CCSD(T)": "On restricted Hartree–Fock orbitals, in x2c-TZVPPall, plus MP2's change on going to x2c-QZVPPall with added diffuse functions. Hf to Hg instead have cc-pwCVTZ-PP and cc-pwCVQZ-PP, with core potentials. The valence is correlated, with any shells just under it. It isn't extrapolated to a complete basis.", "plane_waves": "Four functionals that are used on metals' surfaces are shown for comparison, and enter no rate. They are PAW single points on the same structures and spins, with 10 Å or more between periodic images, and cutoffs centred on 510 or 570 eV. RPBE has no dispersion, and optB88-vdW is close kin to rev-vdW-DF2, so their agreement shows little.", "thermal_terms": "An ideal gas of rigid rotors with unscaled harmonic vibrations, in one conformer. The entropy of modes under about 100 cm⁻¹ is damped by Grimme's formula. All the methods share these terms, and the spin–orbit shift.", "charges_and_bond_orders": "Intrinsic charges come from the DFT code's own form of intrinsic atomic orbitals, and bond orders are Wiberg–Mayer indices in similar orbitals.", "rates": "A channel with a saddle has transition-state theory's rate, with no tunnelling. One without is a rough ceiling, as no path was calculated: the equilibrium constant, times the rate at which its products would rejoin at every collision of hard spheres 5 Å across. That ceiling and kT/h cap every channel. A barrier to rejoining, a change of spin or the need to line up can make the real rate lower by powers of ten. Each is then slowed to 100 Pa of N2 by Lindemann and Hinshelwood's formula, with strong collisions and harmonic states. They're forward rates alone, and an error of 10 kJ/mol changes one 8-fold at 300 °C. The shared entropies' error can be tenfold too, and isn't in the spread."}, "check_against_measurements": "A check on 9 measured activation energies (of β-hydride elimination from alkyls of B, Al and Ga, and of the decay of SiH4, Si2H6 and GeH4) missed its marks, as only 5 gave a saddle in PBE0. With ωB97M-V added for such saddles, 9 of the same cases give one, and ωB97M-V is off by a mean of 10 kJ/mol (6.3%), and most on Si2H6, whose saddle lies under its products. Its changes between like molecules are 83% off, and too few are clear for a verdict. On 36 measured main-group bond enthalpies (nearly all to H, halogens or alkyls, and none of them to Ga or In), ωB97M-V is off by a mean of 10 kJ/mol (3.1%), and passes the marks that were set beforehand. Against 5 measured rates of silanes' and aluminium alkyls' eliminations at high pressure, the rates were off by a mean factor of 18.1 in ωB97M-V, 19.8 in PBE0-D3(BJ) and 86.0 in r²SCAN-D4. As free-energy barriers, in ωB97M-V, 8 differences between them of over 0.2 eV (0.68 on average) were 29% off, and 100% had the right sign. So ωB97M-V missed our pass mark (tenfold, with differences under 50% off and 85% right in sign). No transition metal's rate was checked, nor the slowing at low pressure.", "searched": {"starts_of_the_molecule": 36, "channels_ranked_by_the_learned_potential": 20, "saddles_sought": 6, "saddles_that_it_found": 6}, "channels": [{"reaction": "AlH2(EtCp) → AlH + cyclo[C(CH2CH3)CHCH2CHCH]", "how": "C moves from Al to H, in a form in which a ligand has partly or wholly let go of the metal", "products_less_the_molecule": {"enthalpy_at_298_K_kJ_per_mol": {"ωB97M-V": 201.1, "PBE0-D3(BJ)": 212.7, "r²SCAN-D4": 229.3, "ωB97M(2)": 198.9, "CCSD(T)": 191.3}, "agreement": "They agree on its sign, and span 38 kJ/mol, or 19% of ωB97M-V's.", "the_same_in_plane_waves": {"rev-vdW-DF2": 191.4, "r²SCAN+rVV10": 232.4, "optB88-vdW": 188.9, "RPBE": 168.0}, "PBE0-D3(BJ)_entropy_at_298_K_and_1_bar_J_per_mol_K": 138}, "saddle": {"notes": "It's the lowest of 24 tries with the learned potential, refined in PBE0-D3(BJ). It was followed downhill to both sides in PBE0-D3(BJ). At the saddle these bonds of the molecule are already open: Al–C (3.13 Å). So it may join an isomer of the molecule to a complex of the products. The opening's own barrier wasn't calculated, which makes the rate a ceiling for this route, and another molecule's saddle may be of another kind.", "over_the_molecule": {"enthalpy_at_298_K_kJ_per_mol": {"ωB97M-V": 207.5, "PBE0-D3(BJ)": 189.7, "r²SCAN-D4": 190.5, "ωB97M(2)": 202.7, "CCSD(T)": 196.3}, "agreement": "They agree on its sign, and span 18 kJ/mol, or 9% of ωB97M-V's.", "the_same_in_plane_waves": {"rev-vdW-DF2": 167.1, "r²SCAN+rVV10": 190.7, "optB88-vdW": 169.8, "RPBE": 168.4}, "PBE0-D3(BJ)_entropy_at_298_K_and_1_bar_J_per_mol_K": -8}, "in_PBE0-D3(BJ)": {"imaginary_wavenumber_cm⁻¹": 419, "breaking": [{"bond": "Al–C", "length_Å": 2.589, "PBE0_order": 0.18}, {"bond": "Al–H", "length_Å": 1.857, "PBE0_order": 0.38}], "forming": [{"bond": "C–H", "length_Å": 1.297, "PBE0_order": 0.55}], "atoms_Å": "Al 0.000 0.000 0.000; C -0.601 2.714 -3.639; H -1.648 3.022 -3.619; H -0.503 1.919 -4.380; H -0.004 3.565 -3.968; C -0.149 2.233 -2.263; H -0.216 3.055 -1.546; H 0.902 1.935 -2.307; C -0.979 1.081 -1.782; C -2.321 1.211 -1.221; H -2.747 2.151 -0.901; C -2.906 -0.006 -1.152; H -3.849 -0.242 -0.681; C -1.874 -1.000 -1.480; H -2.103 -2.023 -1.756; C -0.805 -0.257 -2.138; H 0.013 -0.680 -2.698; H 1.405 -0.618 -0.546; H -1.456 -1.124 -0.259"}}, "ceiling_on_the_forward_rate_at_300_°C": {"log10_per_s_in_100_Pa_of_N2": {"ωB97M-V": -6.3, "PBE0-D3(BJ)": -4.6, "r²SCAN-D4": -4.7, "ωB97M(2)": -5.8, "CCSD(T)": -5.2}, "in_ωB97M-V": {"at_high_pressure": {"log10_per_s": -6.3, "Arrhenius_energy_kJ_per_mol": 211, "log10_of_the_prefactor_per_s": 13.0}, "log10_of_the_share_of_10_Pa_of_this_reactant_that_this_step_alone_would_split_at_equilibrium": -3.5}}}, {"reaction": "AlH2(EtCp) → AlH + EtCpH", "how": "H moves from Al to C, in a form in which a ligand has partly or wholly let go of the metal", "products_less_the_molecule": {"enthalpy_at_298_K_kJ_per_mol": {"ωB97M-V": 202.5, "PBE0-D3(BJ)": 214.0, "r²SCAN-D4": 230.5, "ωB97M(2)": 200.2, "CCSD(T)": 192.5}, "agreement": "They agree on its sign, and span 38 kJ/mol, or 19% of ωB97M-V's.", "the_same_in_plane_waves": {"rev-vdW-DF2": 192.5, "r²SCAN+rVV10": 233.6, "optB88-vdW": 189.9, "RPBE": 169.3}, "PBE0-D3(BJ)_entropy_at_298_K_and_1_bar_J_per_mol_K": 139}, "saddle": {"notes": "It's the lowest of 24 tries with the learned potential, refined in PBE0-D3(BJ). It was followed downhill to both sides in PBE0-D3(BJ). At the saddle these bonds of the molecule are already open: Al–C (3.11 Å). So it may join an isomer of the molecule to a complex of the products. The opening's own barrier wasn't calculated, which makes the rate a ceiling for this route, and another molecule's saddle may be of another kind.", "over_the_molecule": {"enthalpy_at_298_K_kJ_per_mol": {"ωB97M-V": 210.9, "PBE0-D3(BJ)": 192.8, "r²SCAN-D4": 194.3, "ωB97M(2)": 206.3, "CCSD(T)": 199.7}, "agreement": "They agree on its sign, and span 18 kJ/mol, or 9% of ωB97M-V's.", "the_same_in_plane_waves": {"rev-vdW-DF2": 170.5, "r²SCAN+rVV10": 194.5, "optB88-vdW": 173.1, "RPBE": 174.5}, "PBE0-D3(BJ)_entropy_at_298_K_and_1_bar_J_per_mol_K": -11}, "in_PBE0-D3(BJ)": {"imaginary_wavenumber_cm⁻¹": 497, "breaking": [{"bond": "Al–H", "length_Å": 1.844, "PBE0_order": 0.41}, {"bond": "Al–C", "length_Å": 2.63, "PBE0_order": 0.19}], "forming": [{"bond": "C–H", "length_Å": 1.313, "PBE0_order": 0.53}], "atoms_Å": "Al 0.000 0.000 0.000; C 0.840 2.203 -2.957; H 0.494 1.658 -3.837; H 1.566 1.581 -2.429; H 1.353 3.100 -3.305; C -0.313 2.567 -2.043; H -1.002 3.232 -2.580; H 0.055 3.149 -1.193; C -1.108 1.403 -1.552; C -2.132 1.454 -0.511; H -2.481 2.402 -0.118; C -3.012 0.300 -0.729; H -3.889 0.084 -0.138; C -2.336 -0.565 -1.519; H -2.616 -1.580 -1.757; C -1.117 0.080 -1.991; H -0.484 -0.319 -2.774; H 1.303 0.957 -0.186; H -1.512 0.921 0.516"}}, "ceiling_on_the_forward_rate_at_300_°C": {"log10_per_s_in_100_Pa_of_N2": {"ωB97M-V": -6.7, "PBE0-D3(BJ)": -5.0, "r²SCAN-D4": -5.1, "ωB97M(2)": -6.2, "CCSD(T)": -5.6}, "in_ωB97M-V": {"at_high_pressure": {"log10_per_s": -6.7, "Arrhenius_energy_kJ_per_mol": 215, "log10_of_the_prefactor_per_s": 13.0}, "log10_of_the_share_of_10_Pa_of_this_reactant_that_this_step_alone_would_split_at_equilibrium": -3.6}}}, {"reaction": "AlH2(EtCp) → AlH2(CH3) + cyclo[C(CH2)CHCHCHCH]", "how": "C moves from C to Al, in a form in which a ligand has partly or wholly let go of the metal", "products_less_the_molecule": {"enthalpy_at_298_K_kJ_per_mol": {"ωB97M-V": 166.0, "PBE0-D3(BJ)": 176.8, "r²SCAN-D4": 164.5, "ωB97M(2)": 161.1, "CCSD(T)": 149.5}, "agreement": "They agree on its sign, and span 27 kJ/mol, or 16% of ωB97M-V's.", "the_same_in_plane_waves": {"rev-vdW-DF2": 147.5, "r²SCAN+rVV10": 169.4, "optB88-vdW": 138.7, "RPBE": 109.0}, "PBE0-D3(BJ)_entropy_at_298_K_and_1_bar_J_per_mol_K": 179}, "saddle": {"notes": "It's the lowest of 16 tries with the learned potential, refined in PBE0-D3(BJ). Only the potential's own saddle, which lies close by, was followed downhill to both sides. At the saddle these bonds of the molecule are already open: Al–C (3.25 Å), Al–C (3.55 Å). So it may join an isomer of the molecule to a complex of the products. The opening's own barrier wasn't calculated, which makes the rate a ceiling for this route, and another molecule's saddle may be of another kind.", "over_the_molecule": {"enthalpy_at_298_K_kJ_per_mol": {"ωB97M-V": 213.7, "PBE0-D3(BJ)": 200.1, "r²SCAN-D4": 178.6, "ωB97M(2)": 211.7, "CCSD(T)": 204.4}, "agreement": "They agree on its sign, and span 35 kJ/mol, or 16% of ωB97M-V's.", "the_same_in_plane_waves": {"rev-vdW-DF2": 169.9, "r²SCAN+rVV10": 179.7, "optB88-vdW": 164.8, "RPBE": 167.5}, "PBE0-D3(BJ)_entropy_at_298_K_and_1_bar_J_per_mol_K": -9}, "in_PBE0-D3(BJ)": {"imaginary_wavenumber_cm⁻¹": 402, "breaking": [{"bond": "C–C", "length_Å": 2.189, "PBE0_order": 0.38}, {"bond": "Al–C", "length_Å": 2.192, "PBE0_order": 0.19}], "forming": [{"bond": "Al–C", "length_Å": 2.137, "PBE0_order": 0.4}], "atoms_Å": "Al 0.000 0.000 0.000; C 0.757 1.505 -1.315; H 1.013 2.537 -1.096; H 0.423 1.388 -2.342; H 1.680 0.920 -1.178; C -1.182 1.904 -0.382; H -1.367 2.439 -1.302; H -0.758 2.498 0.419; C -2.028 0.830 -0.051; C -2.067 0.140 1.231; H -1.627 0.500 2.150; C -2.921 -0.931 1.085; H -3.196 -1.624 1.867; C -3.409 -0.958 -0.252; H -4.086 -1.700 -0.652; C -2.861 0.085 -0.951; H -2.993 0.311 -1.998; H -0.101 -1.272 -0.923; H 0.884 0.212 1.301"}}, "ceiling_on_the_forward_rate_at_300_°C": {"log10_per_s_in_100_Pa_of_N2": {"ωB97M-V": -6.7, "PBE0-D3(BJ)": -5.5, "r²SCAN-D4": -3.5, "ωB97M(2)": -6.6, "CCSD(T)": -5.9}, "in_ωB97M-V": {"at_high_pressure": {"log10_per_s": -6.7, "Arrhenius_energy_kJ_per_mol": 221, "log10_of_the_prefactor_per_s": 13.4}, "log10_of_the_share_of_10_Pa_of_this_reactant_that_this_step_alone_would_split_at_equilibrium": -0.9}}}, {"reaction": "AlH2(EtCp) → AlH2(cyclo[C(CH2)CHCHCHCH]) + CH3", "how": "a covalent bond breaks", "products_less_the_molecule": {"enthalpy_at_298_K_kJ_per_mol": {"ωB97M-V": 325.5, "PBE0-D3(BJ)": 311.4, "r²SCAN-D4": 281.7, "ωB97M(2)": 328.7, "CCSD(T)": 318.8}, "agreement": "They agree on its sign, and span 47 kJ/mol, or 14% of ωB97M-V's.", "the_same_in_plane_waves": {"rev-vdW-DF2": 297.0, "r²SCAN+rVV10": 283.9, "optB88-vdW": 287.3, "RPBE": 263.9}, "PBE0-D3(BJ)_entropy_at_298_K_and_1_bar_J_per_mol_K": 160}, "ceiling_on_the_forward_rate_at_300_°C": {"log10_per_s_in_100_Pa_of_N2": {"ωB97M-V": -11.0, "PBE0-D3(BJ)": -9.7, "r²SCAN-D4": -7.0, "ωB97M(2)": -11.3, "CCSD(T)": -10.4}, "in_ωB97M-V": {"at_high_pressure": {"log10_per_s": -11.0, "Arrhenius_energy_kJ_per_mol": 329, "log10_of_the_prefactor_per_s": 19.0}, "log10_of_the_share_of_10_Pa_of_this_reactant_that_this_step_alone_would_split_at_equilibrium": -8.5}}}, {"reaction": "AlH2(EtCp) → AlH2 + EtCp", "how": "a ligand leaves the metal", "products_less_the_molecule": {"enthalpy_at_298_K_kJ_per_mol": {"ωB97M-V": 345.5, "PBE0-D3(BJ)": 327.2, "r²SCAN-D4": 317.5, "ωB97M(2)": 341.7, "CCSD(T)": 333.0}, "agreement": "They agree on its sign, and span 28 kJ/mol, or 8% of ωB97M-V's.", "the_same_in_plane_waves": {"rev-vdW-DF2": 311.2, "r²SCAN+rVV10": 320.6, "optB88-vdW": 305.2, "RPBE": 276.7}, "PBE0-D3(BJ)_entropy_at_298_K_and_1_bar_J_per_mol_K": 171}, "ceiling_on_the_forward_rate_at_300_°C": {"log10_per_s_in_100_Pa_of_N2": {"ωB97M-V": -12.6, "PBE0-D3(BJ)": -11.0, "r²SCAN-D4": -10.1, "ωB97M(2)": -12.3, "CCSD(T)": -11.5}, "in_ωB97M-V": {"at_high_pressure": {"log10_per_s": -12.6, "Arrhenius_energy_kJ_per_mol": 344, "log10_of_the_prefactor_per_s": 18.7}, "log10_of_the_share_of_10_Pa_of_this_reactant_that_this_step_alone_would_split_at_equilibrium": -9.2}}}, {"reaction": "AlH2(EtCp) → AlH(EtCp) + H", "how": "a ligand leaves the metal", "products_less_the_molecule": {"enthalpy_at_298_K_kJ_per_mol": {"ωB97M-V": 341.4, "PBE0-D3(BJ)": 316.2, "r²SCAN-D4": 319.0, "ωB97M(2)": 337.4, "CCSD(T)": 336.0}, "agreement": "They agree on its sign, and span 25 kJ/mol, or 7% of ωB97M-V's.", "the_same_in_plane_waves": {"rev-vdW-DF2": 325.5, "r²SCAN+rVV10": 318.4, "optB88-vdW": 326.5, "RPBE": 304.3}, "PBE0-D3(BJ)_entropy_at_298_K_and_1_bar_J_per_mol_K": 114}, "ceiling_on_the_forward_rate_at_300_°C": {"log10_per_s_in_100_Pa_of_N2": {"ωB97M-V": -14.5, "PBE0-D3(BJ)": -12.2, "r²SCAN-D4": -12.5, "ωB97M(2)": -14.1, "CCSD(T)": -14.0}, "in_ωB97M-V": {"at_high_pressure": {"log10_per_s": -14.5, "Arrhenius_energy_kJ_per_mol": 343, "log10_of_the_prefactor_per_s": 16.7}, "log10_of_the_share_of_10_Pa_of_this_reactant_that_this_step_alone_would_split_at_equilibrium": -10.5}}}], "these_channels_together": {"conditions": "10 Pa of the vapour in 100 Pa of N2. In ωB97M-V at 300 °C the fastest is AlH2(EtCp) → AlH + cyclo[C(CH2CH3)CHCH2CHCH], which has only a ceiling. It's for single molecules, with no oligomer counted.", "fastest_of_them_at_300_°C": {"ωB97M-V": "AlH2(EtCp) → AlH + cyclo[C(CH2CH3)CHCH2CHCH]", "PBE0-D3(BJ)": "AlH2(EtCp) → AlH + cyclo[C(CH2CH3)CHCH2CHCH]", "r²SCAN-D4": "AlH2(EtCp) → AlH2(CH3) + cyclo[C(CH2)CHCHCHCH]", "ωB97M(2)": "AlH2(EtCp) → AlH + cyclo[C(CH2CH3)CHCH2CHCH]", "CCSD(T)": "AlH2(EtCp) → AlH + cyclo[C(CH2CH3)CHCH2CHCH]"}, "log10_of_the_ceiling_on_the_forward_rate_per_s": {"100 °C": {"ωB97M-V": -16.4, "PBE0-D3(BJ)": -13.9, "r²SCAN-D4": -12.5, "ωB97M(2)": -15.8, "CCSD(T)": -14.9}, "200 °C": {"ωB97M-V": -10.1, "PBE0-D3(BJ)": -8.2, "r²SCAN-D4": -7.1, "ωB97M(2)": -9.6, "CCSD(T)": -8.9}, "300 °C": {"ωB97M-V": -6.0, "PBE0-D3(BJ)": -4.4, "r²SCAN-D4": -3.5, "ωB97M(2)": -5.6, "CCSD(T)": -5.0}, "400 °C": {"ωB97M-V": -3.1, "PBE0-D3(BJ)": -1.8, "r²SCAN-D4": -1.0, "ωB97M(2)": -2.8, "CCSD(T)": -2.3}}, "spread_across_methods_in_powers_of_ten": {"100 °C": 3.9, "200 °C": 3.0, "300 °C": 2.5, "400 °C": 2.1}, "°C_at_which_the_ceiling_on_the_forward_rate_reaches_0.01_per_s": {"ωB97M-V": 450, "PBE0-D3(BJ)": 390, "r²SCAN-D4": 355, "ωB97M(2)": 435, "CCSD(T)": 410}, "°C_at_which_AlH2(EtCp) → AlH + cyclo[C(CH2CH3)CHCH2CHCH]_alone_would_split_1%_of_10_Pa_of_its_reactant_at_equilibrium": {"ωB97M-V": 415, "PBE0-D3(BJ)": 455, "r²SCAN-D4": 515, "ωB97M(2)": 410, "CCSD(T)": 380}}, "species": [{"species": "AlH2(EtCp)", "spin_in_ωB97M-V": "singlet", "in_PBE0-D3(BJ)": {"ligands": [{"ligand": "EtCp", "count": 1, "distances_Å": {"Al–C": [2.229, 2.237, 2.256, 2.307, 2.311]}, "summed_bond_order": 1.05, "intrinsic_charge_e": -0.34}, {"ligand": "H", "count": 1, "distances_Å": {"Al–H": [1.601]}, "summed_bond_order": 0.87, "intrinsic_charge_e": -0.26}, {"ligand": "H", "count": 1, "distances_Å": {"Al–H": [1.589]}, "summed_bond_order": 0.89, "intrinsic_charge_e": -0.24}], "centre's_charge_e": {"intrinsic": 0.84, "Bader": 2.27}, "dipole_moment_D": 1.92, "highest_filled_level_eV": -6.31, "orbital_gap_eV": 6.07, "zero_point_energy_kJ_per_mol": 403.8, "entropy_at_298_K_J_per_mol_K": 388, "atoms_Å": "Al 0.000 0.000 0.000; C 0.018 -3.054 -2.578; H -0.597 -3.532 -3.342; H 0.994 -3.544 -2.581; H -0.452 -3.239 -1.611; C 0.143 -1.565 -2.847; H 0.561 -1.401 -3.845; H -0.856 -1.115 -2.856; C 0.983 -0.831 -1.853; C 1.623 -1.367 -0.709; H 1.651 -2.411 -0.436; C 2.290 -0.310 -0.024; H 2.841 -0.407 0.898; C 2.015 0.880 -0.699; H 2.318 1.870 -0.394; C 1.173 0.572 -1.807; H 0.793 1.279 -2.530; H -1.424 -0.548 -0.483; H -0.035 0.742 1.404"}}, {"species": "AlH2", "spin_in_ωB97M-V": "doublet", "in_PBE0-D3(BJ)": {"ligands": [{"ligand": "H", "count": 2, "distances_Å": {"Al–H": [1.601]}, "summed_bond_order": 0.94, "intrinsic_charge_e": -0.22}], "centre's_charge_e": {"intrinsic": 0.43, "Bader": 1.45}, "atoms_Å": "Al 0.000 0.000 0.000; H 0.896 1.289 0.314; H -1.083 0.102 -1.176"}}, {"species": "EtCp", "spin_in_ωB97M-V": "doublet", "in_PBE0-D3(BJ)": {"bond_lengths_Å": {"C–H": [1.08, 1.09, 1.1], "C–C": [1.35, 1.39, 1.4, 1.46, 1.48, 1.52]}, "atoms_Å": "C 0.000 0.000 0.000; H -0.843 0.594 -0.357; H 0.036 -0.917 -0.590; H 0.913 0.562 -0.199; C -0.134 -0.306 1.480; H -0.119 0.625 2.061; H 0.746 -0.861 1.832; C -1.345 -1.070 1.862; C -1.663 -1.466 3.232; H -1.051 -1.243 4.094; C -2.834 -2.144 3.212; H -3.352 -2.575 4.056; C -3.292 -2.197 1.829; H -4.203 -2.675 1.494; C -2.373 -1.539 1.029; H -2.433 -1.409 -0.040"}}, {"species": "AlH(EtCp)", "spin_in_ωB97M-V": "doublet", "in_PBE0-D3(BJ)": {"ligands": [{"ligand": "EtCp", "count": 1, "distances_Å": {"Al–C": [2.246, 2.251, 2.256, 2.353, 2.359]}, "summed_bond_order": 1.16, "intrinsic_charge_e": -0.31}, {"ligand": "H", "count": 1, "distances_Å": {"Al–H": [1.637]}, "summed_bond_order": 0.88, "intrinsic_charge_e": -0.23}], "centre's_charge_e": {"intrinsic": 0.54, "Bader": 1.49}, "atoms_Å": "Al 0.000 0.000 0.000; C 2.524 2.664 -1.207; H 2.700 3.474 -1.915; H 3.431 2.544 -0.612; H 2.366 1.747 -1.778; C 1.321 2.971 -0.332; H 1.492 3.908 0.209; H 0.444 3.142 -0.963; C 0.997 1.905 0.666; C 1.815 0.819 1.060; H 2.812 0.619 0.699; C 1.132 0.079 2.068; H 1.494 -0.820 2.542; C -0.124 0.663 2.254; H -0.907 0.300 2.901; C -0.228 1.770 1.364; H -1.075 2.434 1.275; H -0.069 0.512 -1.554"}}, {"species": "H", "spin_in_ωB97M-V": "doublet"}, {"species": "AlH2(cyclo[C(CH2)CHCHCHCH])", "spin_in_ωB97M-V": "doublet", "in_PBE0-D3(BJ)": {"ligands": [{"ligand": "cyclo[C(CH2)CHCHCHCH]", "count": 1, "distances_Å": {"Al–C": [2.142, 2.173, 2.244]}, "summed_bond_order": 0.96, "intrinsic_charge_e": -0.35}, {"ligand": "H", "count": 2, "distances_Å": {"Al–H": [1.584]}, "summed_bond_order": 0.91, "intrinsic_charge_e": -0.22}], "centre's_charge_e": {"intrinsic": 0.79, "Bader": 2.24}, "atoms_Å": "Al 0.000 0.000 0.000; C -0.978 0.444 1.970; H -1.878 -0.126 1.760; H -0.518 0.286 2.936; C -0.708 1.625 1.256; C -1.098 1.835 -0.137; H -2.039 1.500 -0.557; C -0.381 2.975 -0.582; H -0.486 3.436 -1.554; C 0.476 3.410 0.442; H 1.176 4.229 0.364; C 0.313 2.591 1.542; H 0.880 2.619 2.461; H -0.871 -1.180 -0.597; H 1.570 0.131 -0.060"}}, {"species": "CH3", "spin_in_ωB97M-V": "doublet", "in_PBE0-D3(BJ)": {"bond_lengths_Å": {"C–H": [1.08]}, "atoms_Å": "C 0.000 0.000 0.000; H 0.208 0.568 0.894; H -0.318 -1.029 0.076; H 0.110 0.460 -0.970"}}, {"species": "AlH", "spin_in_ωB97M-V": "singlet", "in_PBE0-D3(BJ)": {"ligands": [{"ligand": "H", "count": 1, "distances_Å": {"Al–H": [1.665]}, "summed_bond_order": 0.94, "intrinsic_charge_e": -0.26}], "centre's_charge_e": {"intrinsic": 0.26, "Bader": 0.78}, "atoms_Å": "Al 0.000 0.000 0.000; H 0.126 -0.850 1.426"}}, {"species": "cyclo[C(CH2CH3)CHCH2CHCH]", "spin_in_ωB97M-V": "singlet", "in_PBE0-D3(BJ)": {"bond_lengths_Å": {"C–H": [1.08, 1.09, 1.1], "C–C": [1.34, 1.47, 1.49, 1.52]}, "atoms_Å": "C 0.000 0.000 0.000; H 0.378 0.394 -0.944; H 0.101 0.783 0.754; H 0.642 -0.832 0.296; C -1.444 -0.445 -0.135; H -1.528 -1.198 -0.927; H -2.061 0.395 -0.474; C -2.042 -1.000 1.113; C -3.424 -1.485 1.193; H -4.117 -1.480 0.360; C -3.681 -1.923 2.433; H -4.611 -2.337 2.794; C -2.457 -1.752 3.271; H -2.644 -1.106 4.137; H -2.108 -2.708 3.681; C -1.473 -1.153 2.322; H -0.461 -0.890 2.594"}}, {"species": "EtCpH", "spin_in_ωB97M-V": "singlet", "in_PBE0-D3(BJ)": {"bond_lengths_Å": {"C–H": [1.08, 1.09, 1.1], "C–C": [1.34, 1.35, 1.46, 1.49, 1.5, 1.52]}, "atoms_Å": "C 0.000 0.000 0.000; H 0.447 0.802 -0.591; H -0.237 -0.822 -0.676; H 0.754 -0.353 0.706; C -1.243 0.483 0.725; H -1.697 -0.353 1.271; H -2.001 0.786 -0.008; C -1.008 1.608 1.671; C 0.143 2.242 1.961; H 1.113 2.023 1.536; C -0.108 3.287 2.950; H 0.651 3.944 3.353; C -1.410 3.296 3.268; H -1.903 3.953 3.969; C -2.104 2.230 2.484; H -2.590 1.493 3.135; H -2.897 2.638 1.847"}}, {"species": "AlH2(CH3)", "spin_in_ωB97M-V": "singlet", "in_PBE0-D3(BJ)": {"ligands": [{"ligand": "CH3", "count": 1, "distances_Å": {"Al–C": [1.95]}, "summed_bond_order": 0.86, "intrinsic_charge_e": -0.38}, {"ligand": "H", "count": 2, "distances_Å": {"Al–H": [1.589]}, "summed_bond_order": 0.91, "intrinsic_charge_e": -0.24}], "centre's_charge_e": {"intrinsic": 0.86, "Bader": 2.25}, "atoms_Å": "Al 0.000 0.000 0.000; C 1.526 -0.156 1.204; H 1.599 0.713 1.865; H 2.477 -0.270 0.682; H 1.400 -1.026 1.859; H -1.432 0.369 0.581; H 0.150 -0.248 -1.562"}}, {"species": "cyclo[C(CH2)CHCHCHCH]", "spin_in_ωB97M-V": "singlet", "in_PBE0-D3(BJ)": {"bond_lengths_Å": {"C–H": [1.08], "C–C": [1.34, 1.35, 1.47]}, "atoms_Å": "C 0.000 0.000 0.000; H 0.631 -0.708 0.524; H 0.177 0.136 -1.060; C -0.958 0.679 0.636; C -1.875 1.660 0.051; H -1.878 1.952 -0.988; C -2.681 2.106 1.033; H -3.470 2.838 0.933; C -2.323 1.437 2.288; H -2.811 1.609 3.237; C -1.302 0.590 2.058; H -0.804 -0.052 2.769"}}], "relaxed_again_in_plane_waves": {"method": "From the same search, relaxed in rev-vdW-DF2 with the spin held, and with vibrations by finite differences. Its entropy is harmonic, at 1 bar, with softer modes raised to 50 cm⁻¹.", "species": [{"species": "AlH2(EtCp)", "in_rev-vdW-DF2": {"spin": "singlet", "entropy_at_298_K_J_per_mol_K": 391, "wavenumbers_cm⁻¹_(imaginary_as_negative)": "28 99 177 179 216 296 338 361 463 491 499 600 610 665 747 749 764 789 829 836 844 896 961 1012 1017 1035 1050 1055 1206 1228 1252 1309 1337 1353 1361 1406 1435 1444 1454 1507 1846 1925 2932 2944 2964 3012 3017 3106 3110 3119 3127"}}]}, "run_times": ["search over shapes, conformers and spins, with the learned potential OrbMol-v2, 11 runs (2 to 19 atoms): 10 to 128 s each on 4 vCPUs (AMD EPYC, Intel Xeon).", "rev-vdW-DF2 relaxations and vibrations in plane waves, in the DFT code (19 atoms): 1,716 s on 8 vCPUs (AMD EPYC).", "single points in four functionals in plane waves, in the DFT code, 16 runs (1 to 19 atoms): 67 to 472 s each on 8 vCPUs (AMD EPYC).", "PBE0-D3(BJ) relaxations and vibrations, in the DFT code, 6 runs (15 to 19 atoms): 49 to 352 s each on 8 vCPUs (AMD EPYC).", "single points in four functionals, with PBE0's charges and bond orders, in the DFT code, 9 runs (15 to 19 atoms): 48 to 150 s each on 8 vCPUs (AMD EPYC).", "survey of the ways to fall apart, with the learned potential OrbMol-v2 (19 atoms): 102 s on 4 vCPUs (AMD EPYC).", "CCSD(T) in a triple-zeta basis, and MP2 in a quadruple-zeta one, in the DFT code, 9 runs (12 to 19 atoms): 19 to 490 s each on 16 vCPUs (AMD EPYC).", "PBE0-D3(BJ) relaxations and vibrations, in the DFT code, 6 runs (1 to 12 atoms): 3 to 46 s each on 4 vCPUs (AMD EPYC).", "single points in four functionals, with PBE0's charges and bond orders, in the DFT code, 6 runs (1 to 12 atoms): 4 to 48 s each on 4 vCPUs (AMD EPYC).", "CCSD(T) in a triple-zeta basis, and MP2 in a quadruple-zeta one, in the DFT code, 5 runs (1 to 7 atoms): 2 to 7 s each on 4 vCPUs (AMD EPYC).", "CCSD(T) in a triple-zeta basis, and MP2 in a quadruple-zeta one, in the DFT code, in which at least one calculation stopped for want of memory (18 atoms): 162 s on 16 vCPUs (AMD EPYC).", "CCSD(T) in a triple-zeta basis, and MP2 in a quadruple-zeta one, in the DFT code (18 atoms): 686 s on 32 vCPUs (AMD EPYC).", "search for a saddle point, with the learned potential OrbMol-v2, 6 runs (19 atoms): 245 to 399 s each on 4 vCPUs (AMD EPYC).", "PBE0-D3(BJ) saddle search and vibrations, in the DFT code, 3 runs (19 atoms): 118 to 472 s each on 8 vCPUs (AMD EPYC)."]}